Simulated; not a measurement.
{"formula": "Li3N", "space_group": "P6/mmm", "property": "relaxed structure and ground state", "method": {"name": "SCAN", "program": "VASP 6.6.1", "in_general": "The crystal is relaxed with density functional theory in VASP, a plane-wave PAW code, using SCAN, a meta-GGA functional, with spin. DFT starts from a learned potential's guess (PET-MAD or PET-OMat) where that lies near the starting structure, and from the starting structure too where the guess goes far. A few collinear magnetic orders are tried wherever a moment survives, and the relaxation keeps the starting symmetry unless such an order lowers it. All this is at 0 K, for perfectly ordered crystals, without zero-point energy, spin–orbit coupling, a Hubbard U or long-range dispersion forces. VASP gives the energies, forces and stresses, and our own optimiser moves the atoms and the cell, with the stress corrected for the finite cutoff."}, "values": {"volume_Å3_per_atom": 10.8, "density_g_per_cm3": 1.34, "formation_energy_eV_per_atom": -0.469, "band_gap_eV": 1.46, "least_direct_gap_eV": 1.66, "magnetic_order": "none"}, "structure": {"cell": {"a": 3.6, "c": 3.849}, "sites": [["Li", "1a", 0, 0, 0], ["Li", "2d", "1/3", "2/3", 0.5], ["N", "1b", 0, 0, 0.5]], "relaxed_in": "SCAN", "starting_structure": "a measured one from the Crystallography Open Database", "before_relaxation": {"space_group": "P6/mmm", "cell": {"a": 3.677, "c": 3.88}, "sites": [["Li", "1a", 0, 0, 0], ["Li", "2d", "1/3", "2/3", 0.5], ["N", "1b", 0, 0, 0.5]]}}, "measured": ["Measured at an unlisted temperature: a = 3.677 Å and c = 3.880 Å (Cabana et al., Inorganic Chemistry, 2004; COD 4311893). The relaxed volume is 4.9% smaller."], "notes_on_the_results": {"notes": ["Relaxed Li₃N: space group P6/mmm, 4 atoms in the primitive cell, 10.80 Å³ per atom, 1.34 g/cm³", "Neighbours: Li1 has 2 N at 1.92 Å (180° apart). Li2 has 3 Li at 2.08 Å and 3 N at 2.08 Å. N has 8 Li (2 at 1.92 and 6 at 2.08 Å) [NLi₈ hexagonal bipyramid].", "Formation energy: −0.469 eV per atom, from bcc Li (space group Im-3m) and N₂ molecules.", "Magnetism: no moments survive from a start with parallel spins.", "Band gap (SCAN): 1.46 eV, indirect, from A to Γ. The least direct gap is 1.66 eV, at Γ."]}, "run_times": {"this_calculation": ["VASP, SCAN single point, 2 runs (4 atoms): 31 s (5×5×5 k-mesh, spin-polarised, light settings) and 46 s (8×8×8 k-mesh) on 4 vCPUs (Intel Xeon).", "The learned potential PET-OMat, finite-difference Hessian to precondition DFT's relaxation (4 atoms): 6 s on 4 vCPUs (AMD EPYC).", "VASP, SCAN relaxation (4 atoms, 5×5×5 k-mesh, 3 steps): 74 s on 4 vCPUs (Intel Xeon).", "VASP, SCAN single point with band energies (4 atoms, 294 k-points, bands at 140 k-points): 1.8 min on 4 vCPUs (Intel Xeon).", "Together these used 18 vCPU-minutes."]}}